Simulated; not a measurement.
{"formula": "Ag2Te3S", "space_group": "Cc", "property": "surface energy and work function", "of": {"face": "(1 0 0)", "terminations": ["Ag, with Ag0.5Te (out of AgTe) at 0.25 Å and Te2S at 0.44 Å beneath it as cut", "0.5 Ag (out of AgTe), with Te2S at 2.96 Å beneath it as cut"]}, "method": {"name": "r²SCAN+rVV10 on a slab", "program": "dft", "known_error": "In our r²SCAN tests, work functions were 0.2 eV too low on average and up to 0.7 (37 faces of 16 crystals), and five elements' mean surface energies within 21% of measurement; compounds' are untested."}, "notes": ["The surface stress is rough: in our test on one face of a metal, it went from 0.8 to 1.9 N/m with the mesh and the thickness.", "The cut isn't flat, but goes round some atoms.", "The cut breaks 6.0 Ag–Te (2.82 to 3.25 Å), 3.0 Ag–S (2.50 to 2.66 Å) and 2.0 Te–Te (2.91 Å) bonds per nm², besides 2.0 Te–Te (3.35 Å) and 1.0 Ag–S (3.23 Å) contacts, for the two new faces together.", "The slab's two sides differ, so its energy and stress are their means, and any pair of numbers is in the order of the terminations.", "The slab is bare and stoichiometric. A learned potential (PET-OMat) chose its cut and starting positions, from which r²SCAN+rVV10 relaxed it, with its middle held. A reconstruction may have been missed, and no other thickness was tried.", "The values leave out spin–orbit coupling.", "The remaining notes are on the crystal's structure and ground state.", "r²SCAN+rVV10 puts Cu's and Ag's filled d levels too high, so such a compound's gap is typically 0.6 to 1.1 eV too narrow, and can close."], "caution": "Some of these results are doubtful; see the notes after them.", "values": {"mean_surface_energy_J_per_m2": 0.41, "work_function_eV": [4.93, 5.2], "mean_tensile_surface_stress_averaged_over_directions_N_per_m": 0.1, "outer_atoms_move_out_from_slab_middle_A": [{"Ag": {"least": -0.98, "greatest": -0.75}}, {"Ag": {"least": -1.9, "greatest": -1.71}}]}, "structure": {"cell": {"a": 7.32, "b": 12.256, "c": 8.227, "beta": 122.02}, "sites": [["Ag", "4a", 0, 0.0078, 0], ["Ag", "4a", -0.0483, 0.34, 0.4839], ["Te", "4a", 0.4309, 0.3541, 0.2042], ["Te", "4a", 0.4284, 0.3169, 0.723], ["Te", "4a", 0.4632, 0.1508, 0.4978], ["S", "4a", 0.4258, 0.0025, 0.1638]], "relaxed_in": "r²SCAN+rVV10", "starting_structure": "a calculated one from the Open Quantum Materials Database", "slab": {"atoms": 96, "thickness_A": 12.4, "surface_cell": {"a": 12.26, "b": 16.45, "gamma": 90.0}}}, "ground_state": {"method": "r²SCAN+rVV10", "program": "dft", "energy_above_hull_meV_per_atom": 50, "magnetic_order": "none"}, "notes_on_the_results": {"notes": ["Relaxing forms new Ag–Te bonds of 2.69 Å in place of severed ones.", "It moves Ag atoms by up to 3.0 Å, so the values are of a face that has rearranged, and may no longer end as it was cut.", "Another cut of this face gives 0.4 J/m², as the mean of its two sides.", "The remaining notes are on the crystal's structure and ground state.", "The crystal's relaxation moved far from the starting structure."]}, "run_times": {"this_property": ["The learned potential PET-OMat, first guess at the structure, which DFT may not use (12 atoms): 12 s on 4 vCPUs (Intel Xeon).", "The learned potential PET-OMat, screening and relaxations of candidate slabs, 3 runs (at most 128 atoms): from 1.9 min (1 face) to 14 min (17 faces) on 16 vCPUs (AMD EPYC), summing to 20 min.", "r²SCAN+rVV10 relaxation in a fixed cell, 6 runs (cell with vacuum): from 2.6 min (48 atoms, 15 k-points, 9 steps) to 32 min (96 atoms, 9 k-points, 22 steps) on 16 vCPUs (Intel Xeon), summing to 68 min.", "r²SCAN+rVV10 single point, 11 runs: from 69 s (12 atoms, 640 k-points) to 16 min (96 atoms, 20 k-points, cell with vacuum) on 16 vCPUs (Intel Xeon), summing to 50 min.", "r²SCAN+rVV10 single point with band energies (48 atoms, 30 k-points, bands at 14 k-points, cell with vacuum): 7.2 min on 16 vCPUs (Intel Xeon).", "Together these used 39 vCPU-hours.", "These runs were for 6 cuts of its faces together."]}}